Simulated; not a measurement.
{"formula": "LaBSe3", "space_group": "Pna2_1", "property": "large polarons", "method": {"name": "r²SCAN, by Fröhlich's model and Feynman's solution of it, from the band masses, the Born charges and the vibrations at Γ", "program": "dft", "known_error": "In our tests on six simple semiconductors and halides, the electrons' coupling lay within 20% of the value that follows from measurements in five (listed by Devreese, arXiv:cond-mat/0004497) and was half of it in CuCl (whose measured phonon we took from memory), and holes, edges of d or f bands and compounds of Pb, Bi or Po weren't tested."}, "notes": ["Spin–orbit coupling is left out. Where an edge is made of the levels of Se, other than s levels, it can change that carrier's mass severalfold, and the other values change with the mass.", "Masses are in electron masses, at the polar phonons' energy from each band edge, and α is the Fröhlich coupling. The model leaves out short-range forces, which can trap a carrier whatever its α.", "Here k is in the reciprocal vectors of the cell that is given.", "The remaining notes are on the crystal's structure and ground state.", "The gap in r²SCAN is typically 20 to 30% too narrow, by our tests."], "structure": {"cell": {"a": 8.108, "b": 6.341, "c": 9.466}, "sites": [["La", "4a", 0.1146, 0.0724, 0], ["B", "4a", 0.1463, 0.5983, 0.1705], ["Se", "4a", 0.0001, 0.5964, 0.0085], ["Se", "4a", 0.175, 0.8422, 0.2949], ["Se", "4a", 0.2013, 0.8634, 0.703]], "relaxed_in": "r²SCAN", "starting_structure": "a calculated one from the Open Quantum Materials Database"}, "values": {"electron_frohlich_coupling": null, "electron_polaron_binding_meV": null, "electron_polaron_mass_m_e": null, "hole_frohlich_coupling": 2.1, "hole_polaron_binding_meV": 45, "hole_polaron_mass_m_e": 1.5, "mean_longitudinal_polar_phonon_meV": 21}, "ground_state": {"method": "r²SCAN", "program": "dft", "energy_above_hull_meV_per_atom": 39, "magnetic_order": "none"}, "notes_on_the_results": {"notes": ["ε∞ is 6.93 and ε₀ is 15.9, and 1/ε∞ − 1/ε₀, as a mean over directions, is 0.0806. The longitudinal polar modes that screen most lie between 12 and 24 meV.", "Electrons, at the zone-boundary point k = (0, 0.5, 0.5): the conductivity mass is 2.1, and α uses ⟨√m⟩² = 2.2, over 2 bands. Summed over the polar modes, α is 3.21, and with a mean phonon of 21 meV the length √(ħ/2mω) is 9.1 Å. The polaron is bound by 69.8 meV, and its mass is 4.3. The bands' mixing, which is left out, would make the polaron heavier. By direction and band, the masses run from about 1.1 to 5.1 or more, so one mass stands for them only roughly. None of these numbers for the electrons counts as a value, since in r²SCAN another valley at a point near k = (0.32, 0.22, 0), or a flat stretch of the band, lies within 0.05 eV of their edge, and the model leaves that out.", "Holes, at Γ: the conductivity mass is 0.90, and α uses ⟨√m⟩² = 0.99. Summed over the polar modes, α is 2.10, and with a mean phonon of 21 meV the length √(ħ/2mω) is 13.5 Å. The polaron is bound by 45.3 meV, and its mass is 1.5. With the band's anisotropy, the coupling is taken to add to the polaron's mass as α = 2.45 would in a round band. By direction and band, the masses run from about 0.48 to 2.0 or more, so one mass stands for them only roughly. Another valley at the zone-boundary point k = (0, 0.5, 0.5), 0.09 eV further from the gap, is left out."]}, "run_times": {"this_property": ["r²SCAN DFPT Γ-point phonons, permittivity and Born charges with their ground state (20 atoms, 36 k-points, further k-points of its own for the field's response): 93 s on 16 vCPUs (AMD EPYC).", "r²SCAN single point with band energies, 2 runs (20 atoms, 24 k-points, bands at 56 k-points): 23 to 32 s each on 16 vCPUs.", "r²SCAN single point with band energies, 4 runs (20 atoms, 24 k-points): from 27 s (bands at 10 k-points) to 57 s (bands at 14 k-points) on 4 vCPUs (Intel Xeon), summing to 2.6 min.", "Together these used 50 vCPU-minutes."]}}